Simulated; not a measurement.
{"formula": "Ba7As3", "space_group": "P6_3mc", "property": "magnetic moments under pressure", "method": {"name": "r²SCAN+rVV10, from cells of slightly less and more volume with the shape and atoms relaxed, at 0 K", "program": "dft", "known_error": "In our tests of r²SCAN on three strongly magnetic metals, the net moment's fall with pressure was within 12% of the measured one in two of them, but three times too small in YFe₂, and in 29 crystals whose d ln m/d ln V was 1 or more, another meta-GGA found no magnetic order in half, and typically differed by a factor of two in the rest."}, "caution": "The crystal's structure or ground state is in some doubt; see the notes after the results.", "values": {"log_moment_slope_with_log_volume": 0.28, "hydrostatic_bulk_modulus_GPa": 19.4}, "structure": {"cell": {"a": 11.453, "c": 7.438}, "sites": [["Ba", "2b", "1/3", "2/3", 0], ["Ba", "6c", 0.1234, 0.8766, 0.2029], ["Ba", "6c", 0.4599, 0.5401, 0.5255], ["As", "6c", 0.1879, 0.8121, 0.7859]], "relaxed_in": "r²SCAN+rVV10", "starting_structure": "a calculated one from the Open Quantum Materials Database"}, "ground_state": {"method": "r²SCAN+rVV10", "program": "dft", "energy_above_hull_meV_per_atom": 18, "magnetic_order": "ferromagnetic", "kind_of_order_is_decided_in_this_method": false}, "notes_on_the_results": {"notes": ["With 2% less and more volume (steps of 0.02 in ln V), and the shape and atoms relaxed, in the same magnetic order, the pressure changes by +0.40 and −0.38 GPa, which is a bulk modulus of 19.4 GPa. Each 1% of volume changes a by 0.24% and c by 0.51%.", "The integral of the spin density's size, which is 0.29 μB per atom, changes by −0.56% when squeezed and by +0.56% when stretched, so d ln m/d ln V is 0.28. The net moment doesn't change.", "The remaining notes are on the crystal's structure and ground state.", "The magnetic order is undecided, since a rougher run with opposed spins, which are slight within the atomic spheres, ended near or below parallel spins and wasn't followed up. DFT often gives a metal weak moments that the real one lacks, so this one's may not be real.", "The ground state's bands, in r²SCAN+rVV10, touch or overlap only slightly, and that functional can close a real gap."]}, "run_times": {"this_property": ["r²SCAN+rVV10 relaxation in a fixed cell, 7 runs (20 atoms, 175 k-points, spin-polarised): from 56 s to 5.3 min (both of those: 2 steps) on 16 vCPUs, summing to 16 min."]}}